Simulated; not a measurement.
{"formula": "Ca2Au3Al4Sn", "space_group": "P-4m2", "property": "Bader charges", "method": {"name": "r²SCAN, with Bader's analysis of the density", "program": "our DFT code", "known_error": "In our tests on over 100 crystals, our DFT code's and VASP's mean charges of an element differed by 0.01 e in the median, and by about 0.3 e at most, in perchlorates, where our DFT code's match a calculation with all the electrons."}, "notes": ["Sites are numbered by element in the order of the structure's list, and are given only where an element's atoms differ by 0.05 e or more.", "A Bader charge is not an oxidation state: in a salt it's usually smaller, and in an alloy it also counts how the atoms share the space.", "Our own script averages the atoms' charges, and gives any maximum of the density on a bond between two like atoms of a non-metal or metalloid to those atoms.", "Electrons between the atoms, as in an electride, count as an atom's unless the density has a maximum there.", "The values leave out spin–orbit coupling."], "structure": {"cell": {"a": 4.359, "c": 10.977}, "sites": [["Ca", "2g", 0, 0.5, 0.2582], ["Au", "1a", 0, 0, 0], ["Au", "2g", 0, 0.5, 0.6269], ["Al", "1c", 0.5, 0.5, 0.5], ["Al", "1d", 0, 0, 0.5], ["Al", "2g", 0, 0.5, 0.8516], ["Sn", "1b", 0.5, 0.5, 0]], "relaxed_in": "r²SCAN", "starting_structure": "a calculated one from the Alexandria database"}, "values": {"mean_charges_e": {"Ca": 1.42, "Au": -2.61, "Al": 1.49, "Sn": -0.97}, "charges_of_unlike_sites_e": {"Au1": -1.73, "Au2": -3.05, "Al1": 1.66, "Al2": 1.64, "Al3": 1.33}, "mean_basin_volumes_Å3": {"Ca": 14.6, "Au": 35.9, "Al": 10.5, "Sn": 29.8}}, "ground_state": {"method": "r²SCAN", "program": "our DFT code", "energy_above_hull_meV_per_atom": 58, "magnetic_order": "none"}, "run_times": {"this_property": ["Our DFT code, r²SCAN single point with Bader charges (10 atoms, 432 k-points): 35 s on 4 vCPUs (AMD EPYC)."]}}